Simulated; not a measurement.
{"material": "amorphous Ge₂₂Te₇₀Se₈", "family": "selector and phase-change alloys", "design": {"base": "Te", "second": "Se", "second_percent": 8, "third": "Ge", "third_percent": 22, "fourth": null, "fourth_percent": 0}, "nominal_atomic_percent": {"Ge": 22.0, "Se": 8.0, "Te": 70.0}, "method": "A learned potential (a NEP) cooled 6 melts of about 100 atoms (starting temperature 1200 K) at 0.7 K/ps, under 0.3 GPa, and another, PET-MAD, annealed them. r²SCAN+rVV10 then relaxed each glass's atoms and volume at 0 K. The melts were cooled under a load, which was chosen to bring six trial glasses near their measured densities. So fast a quench leaves more disorder than a real glass has, and the composition may really crystallise or unmix. VASP then calculated the cells in r²SCAN+rVV10 at one k-point, without spin. A cell counts as relaxed if no force is over 0.15 eV/Å. A learned potential proposes how the ions follow a strain or a field, and directions in which it slides are pinned. That can leave one cell's modulus a fifth too high. The moduli are Voigt's averages, an upper bound. Neighbours are counted within 0.4 Å of the sum of their covalent radii but not across four-membered rings, and their means are over the atoms. The mean bond length averages each kind of bond's median. The formation energy is from the elements' crystals and molecules, whose runs had their own cutoff and k-meshes, with no correction. The electrons' responses are plain r²SCAN's. The spectrum is of independent electrons on a finer mesh, with the empty bands raised by HSE06's shift. Tauc's line is fitted where α is 100,000 to 400,000 per cm. The index is at 1550 nm, from that spectrum alone. The index leaves out the defects' absorption, below the Tauc gap or under 0.25 eV in r²SCAN. A nearly gapless cell's index can be a fifth from the others'.", "check_against_measurements": {"summary": "Against measurements on chalcogenide films and glasses, this method's mean error, and its root-mean-square error in a change, were: density 3% low and 4% (32 cases, and 1 with no value); Young's modulus 14% low and 20% (32 cases); index 7% high and 11% (18 cases); dielectric constant κ 4% high and 24% (8 cases, and 2 with no value); Tauc gap 22% low and 29% (27 cases). Over amorphous materials of all sorts, they were 1% high and 2% for 50 bond lengths, and 1% high and 13% for 53 coordination numbers. Between like materials the Tauc gap did no better than predicting no change. There were too few cases to judge dielectric constant κ. No formation energy or thermal conductivity was compared.", "properties": {"density": {"bar": "met", "least_change_taken_as_resolved": "10%"}, "Young's modulus": {"bar": "missed, with an error in a change of 20%, against a bar of 13% and 44% for predicting no change", "least_change_taken_as_resolved": "22%"}, "refractive index": {"bar": "missed, with an error in a change of 11%, against a bar of 3.5% and 22% for predicting no change", "least_change_taken_as_resolved": "13%"}, "mean bond length": {"bar": "missed, with an error in a change of 2.7% among films, against a bar of 2% and 22% for predicting no change", "least_change_taken_as_resolved": "4%"}, "mean coordination number": {"bar": "missed, with an error in a change of 13% (15% among films), against a bar of 10% and 69% for predicting no change", "least_change_taken_as_resolved": "17%"}}, "failed": {"Tauc gap, between like materials": "an error in a change of 29%, against a bar of 9% and 24% for predicting no change"}}, "remarks": ["Tauc's line is fitted to the cells' mean r²SCAN spectrum of independent electrons, raised by that much, where α is 100,000 to 400,000 cm⁻¹."], "density_g_per_cm3": {"mean": 5.35, "standard_error": 0.023, "cells": 6}, "youngs_modulus_gpa": {"mean": 19.697, "standard_error": 0.546, "cells": 6}, "refractive_index": {"mean": 4.279, "standard_error": 0.016, "cells": 4}, "tauc_gap_ev": {"mean": 0.676, "standard_error": 0.017, "cells": 4}, "mean_coordination": {"mean": 2.58, "standard_error": 0.026, "cells": 6}, "mean_bond_length_angstrom": {"mean": 2.678, "standard_error": 0.007, "cells": 6}, "formation_energy_ev_per_atom": {"mean": 0.046, "standard_error": 0.001, "cells": 6}, "reuss_lower_bound_on_youngs_modulus_gpa": 17.621, "neighbours": {"Ge": {"Ge": {"number": 0.091, "median_distance_angstrom": 2.521}, "Se": {"number": 0.689, "median_distance_angstrom": 2.405}, "Te": {"number": 3.015, "median_distance_angstrom": 2.64}}, "Se": {"Ge": {"number": 1.896, "median_distance_angstrom": 2.405}, "Te": {"number": 0.167, "median_distance_angstrom": 2.591}}, "Te": {"Ge": {"number": 0.948, "median_distance_angstrom": 2.64}, "Te": {"number": 1.29, "median_distance_angstrom": 2.832}}}, "spectrum": {"note": "Near and below the gap it includes the defect states that so fast a quench leaves.", "photon_energy_ev": [0.2, 0.7, 1.2, 1.7, 2.2, 2.7, 3.2, 3.7], "epsilon_2": [0.0, 4.416, 7.443, 13.329, 15.767, 15.278, 12.892, 10.717]}, "notes_on_the_results": {"remarks": ["Cell 1 gave no response to a field. Its ε∞ was very uneven or far too large, as a level in the gap can make it, and is left out.", "Cell 2 gave no response to a field. Its gap in r²SCAN is under 0.25 eV, which is too narrow for a finite field.", "Cell 4 gave no response to a field. Its gap in r²SCAN is under 0.25 eV, which is too narrow for a finite field.", "HSE06's highest filled and lowest empty levels at Γ, which may be a defect's, lie 0.56, 0.36, 0.88, 0.45 eV apart in the cells. It puts the six levels on each side of the gap 0.32 eV further apart, on average, than r²SCAN does.", "The cells' own indices are 4.292, 4.255, 4.256, 4.317, and those cells' mean density is 5.333 g/cm³.", "These cells' mean spectrum absorbs at the index's wavelength (α is about 30,000 cm⁻¹), so that figure is the real part."]}, "run_times": ["melt and quench on a learned NEP in LAMMPS, and an anneal on PET-MAD-S 1.6, 6 runs (100 atoms): 876 to 1,317 s each on 4 vCPUs (AMD EPYC).", "r²SCAN+rVV10 relaxation in VASP, 6 runs (100 atoms): 559 to 3,362 s each on 16 vCPUs (AMD EPYC, Intel Xeon).", "r²SCAN response to a field in VASP, 2 runs (100 atoms): 2,641 to 7,321 s each on 16 vCPUs (AMD EPYC, Intel Xeon).", "r²SCAN+rVV10 force constants in VASP, 2 runs (100 atoms): 724 to 790 s each on 16 vCPUs (AMD EPYC, Intel Xeon).", "r²SCAN+rVV10 elastic constants in VASP, 6 runs (100 atoms): 749 to 2,024 s each on 16 vCPUs (AMD EPYC, Intel Xeon).", "HSE06 levels in VASP, 4 runs (100 atoms): 170 to 327 s each on 16 vCPUs (AMD EPYC, Intel Xeon).", "r²SCAN optical spectrum in VASP, 4 runs (100 atoms): 660 to 1,162 s each on 16 vCPUs (AMD EPYC).", "r²SCAN response to a field in VASP, with no result, 2 runs: 168 to 171 s each on 16 vCPUs (AMD EPYC)."]}